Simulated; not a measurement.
{"formula": "Y2Se5", "space_group": "Cmcm", "property": "electric field gradients and quadrupole couplings", "method": {"name": "r²SCAN+rVV10", "program": "dft", "known_error": "In our tests on 74 crystals, 83 quadrupole couplings of various elements lay typically 10% from the measured ones, and within 25% four times in five, though small ones can be far off."}, "notes": ["The gradients are for atoms at rest. Vzz is the tensor's principal value of largest size. A site's number counts its element's sites in the structure's order."], "caution": "Some of these results are doubtful; see the notes after them.", "structure": {"cell": {"a": 3.945, "b": 40.982, "c": 3.97}, "sites": [["Y", "4c", 0, 0.0996, 0.25], ["Y", "4c", 0, 0.3071, 0.25], ["Se", "4c", 0, 0.1738, 0.25], ["Se", "4c", 0, 0.3791, 0.25], ["Se", "4c", 0, 0.5429, 0.25], ["Se", "4c", 0, 0.75, 0.25], ["Se", "4c", 0, 0.9569, 0.25]], "relaxed_in": "r²SCAN+rVV10", "starting_structure": "a calculated one from the Alexandria database"}, "values": {"sites": {"Y1": {"Vzz_1e21_V_per_m2": 1.31, "asymmetry": 0.02}, "Y2": {"Vzz_1e21_V_per_m2": 0.56, "asymmetry": 0.09}, "Se1": {"Vzz_1e21_V_per_m2": -6.83, "asymmetry": 0.07, "Vzz_axis": "along b (towards a neighbouring Y)"}, "Se2": {"Vzz_1e21_V_per_m2": -4.01, "asymmetry": 0.13, "Vzz_axis": "along b (towards a neighbouring Y)"}, "Se3": {"Vzz_1e21_V_per_m2": -43.9, "asymmetry": 0.12, "Vzz_axis": "along b"}, "Se4": {"Vzz_1e21_V_per_m2": -25.5, "asymmetry": 0.04, "Vzz_axis": "along b"}, "Se5": {"Vzz_1e21_V_per_m2": -44.0, "asymmetry": 0.07, "Vzz_axis": "along b"}}}, "ground_state": {"method": "r²SCAN+rVV10", "program": "dft", "energy_above_hull_meV_per_atom": 17, "magnetic_order": "none"}, "notes_on_the_results": {"notes": ["At Se2, a coarser mesh of k-points changes the gradient by 12%.", "By Löwdin's projections, Se3's p orbital along the axis of Vzz holds 1.71 electrons, and the two across it 1.23 each on average; Se4's p orbital along the axis of Vzz holds 1.62 electrons, and the two across it 1.34 each on average; Se5's p orbital along the axis of Vzz holds 1.71 electrons, and the two across it 1.23 each on average. These counts move charge from anions to cations, so they compare only between sites with like neighbours, and to about 0.03 electron. In our tests such counts followed large changes of a gradient, but not always those of about 10%.", "At Y1 and Y2, a coarser mesh of k-points may change the gradient by up to a quarter, or by 0.04 × 10²¹ V/m² where it is small."]}, "run_times": {"this_property": ["r²SCAN+rVV10 single point with electric field gradients, 2 runs (14 atoms): 23 s (560 k-points) and 37 s (1,040 k-points) on 16 vCPUs (AMD EPYC).", "r²SCAN+rVV10 single point (14 atoms, 280 k-points): 68 s on 16 vCPUs (AMD EPYC).", "Together these used 34 vCPU-minutes."]}}